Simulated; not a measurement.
{"material": "amorphous SiO₂/largely crystalline HfO₂ with an oxide layer of 50% Al and 50% Tm", "family": "dipole layers between amorphous silica and largely crystalline hafnia", "design": {"dopant": "Tm", "codopant": "Al", "share": 50}, "added_cations_1e14_per_cm2": {"Al": 3.63, "Tm": 3.63}, "method": "Learned potentials made this structure. NEP89 quenched the two films, and PET-MAD relaxed them, and then, with every mass set to 25 u, melted the middle of the stack at 5000 K, held it at 3200 K for 4.5 ps, cooled it to 1400 K in 9 ps and then to 100 K, and relaxed it. r²SCAN in our DFT code at 500 eV (PAW, Γ point, dipole correction) then relaxed it for up to 12 steps, towards 0.12 eV/Å. Atoms tagged 0 stayed where the potentials put them, and those tagged 2 moved as one body. The undoped stacks' and crystalline oxides' values were calculated beforehand in our DFT code, with the same PAW files. A threshold shift is the vacuum step of a blank, which is the same stack with a layer of HfO₂, less this stack's. The learned potential is poor for open 4f shells, so it melted Lu in place of Tm, and only the DFT relaxation tells the two apart. There Tm is trivalent, with its 4f electrons held in the core, so their levels are left out of the gap.", "check_against_measurements": "This method missed its check: for six elements, differences between mean shifts were 0.32 V off, where 0.25 was allowed and predicting no change gives 0.44. That supports a large change's direction, and not its size. The other quantities are unchecked. Measured with Al alone, in other stacks: +40 mV for each 10¹⁴/cm² (Suarez-Segovia et al., IEEE Electron Device Letters), and +0.12 V for 0.56 nm of its oxide (Zheng et al., IEEE Transactions on Electron Devices, 2022). No measured shift was compared for Tm.", "limits": "There is no silicon channel, gate metal or fixed charge, and the layer was put at the interface by hand. The potentials have no explicit long-range electrostatics. PET-MAD's energies favour large dipoles more than r²SCAN's do, so it probably exaggerates differences between layers. The slab's free faces can set its gap. The melt's height is fixed by an assumed volume for each oxide, which the added thickness mostly repeats.", "note": "This is one small glass. Its step scatters from glass to glass by 0.6 to 1.2 V, depending on the layer, so only the mean of many is a prediction. A state's shares are as our DFT code divides it among the atoms, and another division would give other shares.", "caution": "Some of these results are doubtful; see the notes after them.", "zero_of_the_shifts": "The blank only adds HfO₂ to HfO₂, which should shift nothing, yet its vacuum step lies 0.26 ± 0.05 V from that of the stack with no layer, for an unknown cause. So the zero of these shifts is unsure by about that much, and those from the blank were mostly more negative than the measured ones. This layer's mean shift is negative from the blank and positive from the stack with no layer, so the calculation doesn't show which way it moves a threshold.", "threshold_shift_of_all_cells_V": {"mean": -0.088, "standard_error": 0.086, "cells": 127, "mean_from_the_stack_with_no_layer": 0.173}, "r2SCAN": {"vacuum_step_hafnia_less_silica_eV": -0.097, "slab_gap_eV": 4.151, "highest_filled_state_shares": {"O": 0.95, "Si": 0.0, "Hf": 0.05, "Al": 0.0, "Tm": 0.0}, "lowest_empty_state_shares": {"O": 0.69, "Si": 0.17, "Hf": 0.07, "Al": 0.02, "Tm": 0.06}, "threshold_shift_V": -0.958, "largest_force_left_eV_per_angstrom": 0.073, "dopants": {"Al": {"effective_coordination_number": 3.94, "oxygen_bond_angstrom": 1.779, "share_of_its_oxygens_on_Si": 0.15, "share_of_its_oxygens_on_Hf": 0.77}, "Tm": {"effective_coordination_number": 4.68, "oxygen_bond_angstrom": 2.189, "share_of_its_oxygens_on_Si": 0.5, "share_of_its_oxygens_on_Hf": 0.62}}, "Si_O_Si_bridges": 42, "oxygens_on_one_Si": 12, "O_O_bonds": 0}, "structure_from_the_learned_potentials": {"cell_angstrom": [10.5, 10.5, 29.0], "elements": "O Si O O O Si Si Si Si O O Si O O Si O O Si O O O Si O O O O O Si Si Si O O O O O Si O Si O Si O O O Si Si O O O Si Si O O Si O Si O O O O O O Si O O Si O O O O O O Si Hf O O Hf O Hf O Hf O O Hf O Hf O O O O O Hf Hf Hf O O Hf O O O Hf O Hf O Hf O O O O Hf Hf Hf Hf O Hf O O O Hf O O O O O Hf O Hf O O O O Hf O O O O Hf O O O O O Hf O O O Al O Tm Al O O Tm O O O Tm O Tm O Al O O O Al", "tags": "00010110100001111010110111100011010001011100000110011110100001100101011122221121112222111111222122112222111122111222211221212211111221112122221111111111111111111111", "positions_angstrom": [[9.705, 2.914, 5.366], [5.353, 4.503, 6.776], [2.316, 9.972, 5.89], [6.179, 3.618, 10.665], [0.91, 6.389, 7.706], [5.518, 6.093, 14.083], [5.205, 10.462, 11.803], [0.956, 6.766, 6.107], [9.22, 6.77, 12.262], [6.154, 0.969, 7.972], [7.594, 1.298, 5.804], [10.492, 2.656, 8.516], [0.578, 3.699, 7.42], [7.178, 8.357, 10.623], [4.988, 2.619, 11.053], [1.583, 7.204, 10.138], [1.902, 10.028, 10.434], [9.18, 1.547, 6.142], [5.308, 10.132, 10.216], [6.654, 5.392, 6.397], [0.576, 2.36, 12.092], [2.282, 9.754, 11.989], [1.204, 1.643, 8.894], [10.256, 2.563, 17.524], [6.091, 6.748, 12.682], [5.634, 1.52, 12.104], [1.811, 5.565, 12.387], [7.882, 5.614, 7.402], [3.874, 9.891, 6.427], [2.011, 6.292, 8.892], [5.844, 4.518, 14.435], [6.281, 6.181, 9.957], [5.508, 2.968, 6.259], [0.139, 7.514, 12.234], [10.183, 0.298, 5.792], [0.75, 9.684, 6.356], [4.953, 0.424, 5.724], [7.626, 7.072, 9.742], [9.308, 1.839, 7.741], [1.582, 7.057, 11.733], [10.012, 0.452, 10.287], [3.814, 3.278, 11.943], [0.666, 5.363, 5.284], [6.073, 1.426, 6.406], [3.725, 6.947, 6.589], [9.153, 5.271, 6.558], [5.13, 4.514, 8.397], [2.148, 4.803, 9.469], [9.826, 1.877, 11.114], [10.303, 4.247, 6.099], [4.221, 5.457, 6.132], [9.956, 3.125, 9.971], [0.838, 0.11, 9.357], [6.059, 9.44, 12.691], [6.305, 4.663, 9.467], [3.804, 10.355, 7.991], [8.585, 1.934, 12.091], [2.442, 7.147, 5.653], [4.506, 8.368, 6.352], [0.769, 9.697, 7.989], [0.193, 8.203, 5.89], [6.851, 8.108, 12.229], [2.61, 8.185, 12.259], [7.91, 7.113, 8.053], [4.909, 0.551, 8.941], [9.228, 5.474, 13.246], [7.689, 4.542, 8.624], [4.367, 1.905, 9.724], [3.37, 6.848, 8.185], [3.672, 0.014, 12.304], [8.818, 6.426, 10.692], [1.427, 0.261, 14.594], [0.922, 6.596, 23.278], [0.914, 2.594, 21.71], [0.922, 5.119, 21.894], [4.42, 1.342, 23.29], [7.798, 4.554, 18.269], [1.319, 10.321, 18.27], [2.672, 5.445, 23.71], [0.86, 3.035, 19.351], [7.165, 10.025, 17.184], [8.296, 7.944, 12.922], [6.17, 4.005, 22.184], [6.172, 0.193, 23.716], [0.919, 1.338, 23.29], [7.918, 10.372, 21.896], [8.43, 0.965, 19.189], [2.617, 3.777, 20.095], [7.974, 7.63, 17.999], [1.737, 9.472, 15.522], [5.448, 0.703, 17.343], [4.407, 3.152, 19.484], [7.921, 6.594, 23.28], [4.417, 7.842, 21.702], [0.92, 10.374, 21.888], [8.834, 1.26, 17.01], [2.669, 2.635, 23.664], [7.916, 2.595, 21.704], [9.886, 8.907, 19.994], [6.215, 8.003, 17.012], [6.173, 7.885, 23.658], [7.92, 1.343, 23.288], [4.421, 10.37, 21.901], [2.67, 4.003, 22.188], [0.93, 1.138, 19.599], [4.647, 9.279, 17.57], [6.224, 9.116, 19.914], [3.928, 6.21, 13.89], [6.17, 9.257, 22.186], [9.67, 9.259, 22.174], [1.516, 2.726, 16.185], [2.262, 5.54, 14.574], [5.303, 1.807, 15.746], [4.421, 6.59, 23.285], [2.664, 7.888, 23.655], [9.663, 2.639, 23.666], [7.916, 7.845, 21.695], [0.955, 7.38, 19.606], [4.498, 4.283, 17.85], [9.672, 5.45, 23.708], [4.42, 5.118, 21.895], [4.56, 1.316, 18.953], [9.671, 7.89, 23.645], [4.354, 8.178, 19.47], [4.417, 2.591, 21.705], [2.669, 9.256, 22.18], [3.015, 3.858, 15.216], [0.425, 4.166, 14.854], [9.655, 3.718, 20.088], [5.268, 6.882, 18.276], [7.888, 2.942, 19.528], [9.672, 0.195, 23.706], [6.171, 5.443, 23.708], [6.965, 2.19, 17.738], [9.924, 10.176, 17.519], [8.188, 9.441, 19.13], [2.666, 0.193, 23.709], [10.226, 6.121, 18.826], [7.92, 5.122, 21.893], [0.923, 7.844, 21.692], [6.167, 2.636, 23.659], [9.669, 4.007, 22.189], [6.167, 3.735, 20.143], [2.737, 6.491, 16.374], [8.633, 5.598, 16.149], [9.822, 5.617, 14.922], [0.612, 6.829, 15.051], [6.829, 3.906, 16.382], [3.113, 5.415, 17.815], [8.22, 2.509, 15.45], [2.259, 1.213, 17.233], [9.538, 2.675, 13.821], [2.557, 9.151, 19.867], [2.539, 1.457, 14.593], [1.189, 10.262, 13.057], [4.354, 2.621, 14.134], [2.828, 6.551, 19.218], [1.897, 3.773, 11.188], [0.118, 1.189, 15.106], [8.748, 5.982, 17.906], [1.177, 8.268, 17.818], [1.804, 4.109, 17.674], [6.028, 7.044, 15.32], [1.535, 7.854, 16.183]]}, "structure_after_r2SCAN": {"cell_angstrom": [10.5, 10.5, 29.0], "elements": "O Si O O O Si Si Si Si O O Si O O Si O O Si O O O Si O O O O O Si Si Si O O O O O Si O Si O Si O O O Si Si O O O Si Si O O Si O Si O O O O O O Si O O Si O O O O O O Si Hf O O Hf O Hf O Hf O O Hf O Hf O O O O O Hf Hf Hf O O Hf O O O Hf O Hf O Hf O O O O Hf Hf Hf Hf O Hf O O O Hf O O O O O Hf O Hf O O O O Hf O O O O Hf O O O O O Hf O O O Al O Tm Al O O Tm O O O Tm O Tm O Al O O O Al", "tags": "00010110100001111010110111100011010001011100000110011110100001100101011122221121112222111111222122112222111122111222211221212211111221112122221111111111111111111111", "positions_angstrom": [[9.705, 2.914, 5.366], [5.353, 4.503, 6.776], [2.316, 9.972, 5.89], [6.18, 3.658, 10.671], [0.91, 6.389, 7.706], [5.57, 6.166, 14.01], [5.189, 10.492, 11.799], [0.956, 6.766, 6.107], [9.225, 6.845, 12.204], [6.154, 0.969, 7.972], [7.594, 1.298, 5.804], [10.492, 2.656, 8.516], [0.578, 3.699, 7.42], [7.179, 8.415, 10.565], [4.993, 2.641, 11.022], [1.618, 7.242, 10.112], [1.929, 10.057, 10.4], [9.18, 1.547, 6.142], [5.276, 10.131, 10.216], [6.654, 5.392, 6.397], [0.529, 2.41, 12.057], [2.266, 9.829, 11.974], [1.204, 1.643, 8.894], [10.294, 2.812, 17.417], [6.174, 6.781, 12.603], [5.646, 1.544, 12.059], [1.836, 5.641, 12.348], [7.882, 5.614, 7.402], [3.874, 9.891, 6.427], [2.011, 6.292, 8.892], [5.865, 4.588, 14.334], [6.268, 6.213, 9.923], [5.508, 2.968, 6.259], [0.137, 7.587, 12.148], [10.183, 0.298, 5.792], [0.75, 9.684, 6.356], [4.953, 0.424, 5.724], [7.608, 7.108, 9.718], [9.308, 1.839, 7.741], [1.596, 7.125, 11.707], [10.001, 0.462, 10.271], [3.819, 3.31, 11.894], [0.666, 5.363, 5.284], [6.073, 1.426, 6.406], [3.725, 6.947, 6.589], [9.153, 5.271, 6.558], [5.13, 4.514, 8.397], [2.139, 4.805, 9.454], [9.797, 1.892, 11.092], [10.303, 4.247, 6.099], [4.221, 5.457, 6.132], [9.936, 3.14, 9.945], [0.834, 0.116, 9.355], [6.056, 9.473, 12.674], [6.306, 4.687, 9.464], [3.804, 10.355, 7.991], [8.535, 2.007, 12.031], [2.442, 7.147, 5.653], [4.506, 8.368, 6.352], [0.769, 9.697, 7.989], [0.193, 8.203, 5.89], [6.875, 8.174, 12.175], [2.59, 8.265, 12.26], [7.91, 7.113, 8.053], [4.909, 0.551, 8.941], [9.255, 5.55, 13.188], [7.689, 4.542, 8.624], [4.384, 1.923, 9.692], [3.37, 6.848, 8.185], [3.662, 0.075, 12.304], [8.803, 6.466, 10.655], [1.354, 0.448, 14.478], [1.221, 6.917, 23.101], [1.213, 2.915, 21.533], [1.221, 5.44, 21.717], [4.719, 1.663, 23.114], [8.024, 4.843, 18.17], [1.355, 10.511, 18.263], [2.97, 5.766, 23.533], [1.097, 3.25, 19.244], [7.365, 10.255, 17.01], [8.329, 8.044, 12.855], [6.468, 4.326, 22.007], [6.471, 0.514, 23.54], [1.217, 1.66, 23.113], [8.217, 10.693, 21.719], [8.536, 1.231, 19.0], [2.904, 4.032, 19.902], [8.217, 7.896, 17.866], [1.745, 9.65, 15.34], [5.621, 0.873, 17.265], [4.682, 3.374, 19.319], [8.219, 6.916, 23.104], [4.716, 8.164, 21.526], [1.219, 10.695, 21.712], [8.904, 1.483, 16.836], [2.968, 2.956, 23.488], [8.214, 2.916, 21.528], [10.22, 9.24, 19.8], [6.455, 8.201, 16.863], [6.471, 8.206, 23.481], [8.218, 1.664, 23.112], [4.72, 10.691, 21.724], [2.969, 4.324, 22.012], [0.912, 1.378, 19.516], [4.88, 9.431, 17.437], [6.465, 9.423, 19.746], [3.995, 6.355, 13.783], [6.469, 9.578, 22.009], [9.968, 9.58, 21.998], [1.52, 2.902, 16.089], [2.354, 5.684, 14.528], [5.271, 1.636, 15.553], [4.72, 6.911, 23.108], [2.963, 8.209, 23.478], [9.961, 2.96, 23.49], [8.215, 8.166, 21.519], [1.238, 7.593, 19.481], [4.72, 4.528, 17.642], [9.97, 5.771, 23.531], [4.718, 5.44, 21.718], [4.572, 1.549, 18.77], [9.969, 8.211, 23.468], [4.631, 8.414, 19.32], [4.716, 2.912, 21.528], [2.968, 9.577, 22.004], [3.084, 4.002, 15.153], [0.475, 4.334, 14.76], [9.93, 4.024, 19.93], [5.615, 7.107, 18.196], [8.166, 3.212, 19.372], [9.97, 0.516, 23.529], [6.469, 5.764, 23.532], [7.002, 2.483, 17.612], [9.994, 10.379, 17.409], [8.465, 9.694, 18.951], [2.964, 0.514, 23.532], [10.46, 6.39, 18.693], [8.218, 5.443, 21.716], [1.221, 8.165, 21.515], [6.466, 2.957, 23.482], [9.967, 4.328, 22.012], [6.438, 3.984, 19.976], [2.844, 6.677, 16.266], [8.739, 5.891, 16.053], [9.925, 5.802, 14.843], [0.714, 6.999, 14.952], [6.905, 4.292, 16.383], [3.261, 5.578, 17.684], [8.226, 2.824, 15.368], [2.204, 1.389, 17.147], [9.461, 2.946, 13.716], [2.808, 9.389, 19.712], [2.439, 1.667, 14.463], [1.126, 10.406, 12.944], [4.385, 2.714, 14.092], [3.075, 6.763, 19.051], [1.882, 3.81, 11.2], [0.031, 1.359, 15.0], [8.972, 6.258, 17.808], [1.367, 8.49, 17.691], [1.945, 4.303, 17.534], [6.139, 7.059, 15.261], [1.646, 8.061, 16.057]]}, "notes_on_the_results": {"known_limit": "Where our DFT code holds a lanthanide's 4f shell in the core, it uses pslibrary's PAW files with an added f projector. That projector was set by agreement with VASP, so a repeat in VASP isn't wholly independent. "}, "run_times": ["melt and quench of 2 cells with the learned potential PET-MAD, 64 runs (164 atoms): 3,037 to 5,929 s each on 4 vCPUs (AMD EPYC, Intel Xeon).", "r²SCAN relaxation in our DFT code, 127 runs (164 atoms): 94 to 840 s each on 16 vCPUs (AMD EPYC, Intel Xeon).", "HSE06 single point in our DFT code, 4 runs (164 atoms): 530 to 1,198 s each on 16 vCPUs (AMD EPYC, Intel Xeon)."]}